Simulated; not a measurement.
{"formula": "La4SnCBi", "space_group": "Cmcm", "property": "Bader charges", "method": {"name": "r²SCAN, with Bader's analysis of the density", "program": "our DFT code", "known_error": "In our tests on over 100 crystals, our DFT code's and VASP's mean charges of an element differed by 0.01 e in the median, and by about 0.3 e at most, in perchlorates, where our DFT code's match a calculation with all the electrons."}, "notes": ["Sites are numbered by element in the order of the structure's list, and are given only where an element's atoms differ by 0.05 e or more.", "A Bader charge is not an oxidation state: in a salt it's usually smaller, and in an alloy it also counts how the atoms share the space.", "Our own script averages the atoms' charges, and gives any maximum of the density on a bond between two like atoms of a non-metal or metalloid to those atoms.", "Electrons between the atoms, as in an electride, count as an atom's unless the density has a maximum there.", "The values leave out spin–orbit coupling."], "caution": "The crystal's structure or ground state is in some doubt; see the notes after the results.", "values": {"mean_charges_e": {"La": 1.43, "Sn": -2.0, "C": -1.95, "Bi": -1.75}, "charges_of_unlike_sites_e": {"La1": 1.4, "La2": 1.51, "La3": 1.4}, "mean_basin_volumes_Å3": {"La": 25.8, "Sn": 50.8, "C": 18.0, "Bi": 50.6}}, "structure": {"cell": {"a": 7.185, "b": 17.278, "c": 7.177}, "sites": [["La", "4c", 0, 0.0779, 0.25], ["La", "4c", 0, 0.4108, 0.25], ["La", "8d", 0.25, 0.25, 0], ["Sn", "4c", 0, 0.889, 0.25], ["C", "4c", 0, 0.2713, 0.25], ["Bi", "4c", 0, 0.61, 0.25]], "relaxed_in": "r²SCAN", "starting_structure": "a calculated one from the Alexandria database"}, "ground_state": {"method": "r²SCAN", "program": "our DFT code", "energy_above_hull_meV_per_atom": 46, "magnetic_order": "ferromagnetic"}, "notes_on_the_results": {"notes": ["The remaining notes are on the crystal's structure and ground state.", "DFT often gives a metal weak moments that the real one lacks, so this one's may not be real."]}, "run_times": {"this_property": ["Our DFT code, r²SCAN single point with Bader charges (14 atoms, 200 k-points, spin-polarised): 60 s on 16 vCPUs (AMD EPYC)."]}}